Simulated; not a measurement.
{"material": "amorphous Mg₁O₀.₆₁N₀.₂₆ on GaN", "family": "amorphous insulators on GaN and silicon carbide", "design": {"channel": "GaN", "host": "Mg", "guest": null, "share": 0.1, "nitrogen": 0.3}, "what": "one periodic stack of amorphous Mg₁O₀.₆₁N₀.₂₆ and GaN(0001), with two interfaces", "formula": "Ga120Mg78H18N142O54", "method": "Quenched from the melt with the learned potential PET-MAD, and partly relaxed in r²SCAN with the channel's inner planes held. The barriers use this stack's line-up, HSE06 edges for the channel, and dielectric-dependent PBE0 edges for the vibrating glass. The channel is two mirrored halves, whose backs are capped with hydrogen and face each other across a gap.", "check_against_measurements": {"summary": "Barriers for holes were compared with 18 photoemission values from three groups, mostly of simple oxides on GaN. A change of insulator within one group's values was 0.63 eV off, against 1.03 eV for predicting no change, but among the metal oxides alone it was hardly better than predicting no change. Barriers for electrons failed the same check (1.6 eV off, no better than no change), and oxynitrides, the interface's own dipole and the other properties are unchecked.", "properties": {"barrier for holes": {"bar": "missed, with an error in a change of 0.63 eV, where 0.5 was allowed and predicting no change gives 1.03", "least_change_taken_as_resolved": "0.65 eV"}}, "failed": {"barrier for electrons": "an error in a change of 1.63 eV, against a bar of 0.50 and 1.60 for predicting no change"}}, "known_limit": "Against 12 measured cases on GaN and SiC, ten of this method's conduction edges were within about 0.8 eV, as often high as low. MgO's was about 3 eV too low, and that of an oxide of Al and Ti 1.5 eV too high. So a change in the barrier for electrons between insulators was no better than predicting none.", "caveats": ["By our own rule, a cell is partly crystallised if its cations' strongest Bragg peak is over half a perfect crystal's. Glassy ones have 0.15 to 0.4 of it, and some lie between.", "The hybrid's gaps of these glasses can miss those of real films by about 2 eV either way. Silica's is 9.9 eV against a measured 8.9 (Afanas'ev and Stesmans, 2000), and MgO's barriers on GaN are 2.3 eV for holes and 0.1 for electrons, against a measured 1.2 and 2.8 (Supardan and colleagues, 2019)."], "why_null": "On GaN, this method put the conduction edge about 3 eV too low for MgO, and 1.5 eV too high for an oxide of Al and Ti, so it gives no barrier for electrons for insulators like those.", "against_photoemission": "This very pair wasn't compared. In the check's MgO on GaN, the insulator's conduction edge over the channel's valence edge is 2.91 eV below one group's measured value, and the barrier for holes is 1.12 eV above one group's measured value. Nitrogen moves the valence edge, and this design may miss by another amount.", "quench_ps": 13.8, "partly_crystallised": false, "strongest_bragg_peak_of_the_cations": 0.366, "barriers_ev": {"electrons": null, "holes": -0.281}, "r2scan_gap_at_one_k_point_ev": 1.387, "largest_force_left_ev_angstrom": 0.049, "structure_from_learned_potential": {"lattice_angstrom": [[9.567, 5.524, 0.0], [-9.567, 5.524, 0.0], [0.0, 0.0, 49.114]], "sites_fractional": [["Ga", 0.0026, 0.5069, 0.5696], ["Ga", 0.1653, 0.8362, 0.5707], ["Ga", 0.0011, 0.9989, 0.5734], ["Ga", 0.1666, 0.3342, 0.5705], ["Ga", 0.3321, 0.6716, 0.5691], ["Ga", 0.3305, 0.1656, 0.5712], ["Ga", 0.4989, 0.5035, 0.5725], ["Ga", 0.6656, 0.8351, 0.5689], ["Ga", 0.5054, 0.0071, 0.5742], ["Ga", 0.6681, 0.3376, 0.5705], ["Ga", 0.831, 0.6671, 0.5714], ["Ga", 0.8357, 0.1698, 0.5704], ["N", 0.167, 0.6717, 0.5569], ["N", 0.3357, 0.0022, 0.5587], ["N", 0.1655, 0.167, 0.5582], ["N", 0.3339, 0.5025, 0.5584], ["N", 0.5002, 0.8387, 0.5578], ["N", 0.4983, 0.3362, 0.5592], ["N", 0.6643, 0.6658, 0.5583], ["N", 0.8353, 0.0025, 0.5582], ["N", 0.6694, 0.1714, 0.5582], ["N", 0.8334, 0.5031, 0.5577], ["N", 0.9971, 0.8326, 0.5581], ["N", 0.0016, 0.3374, 0.558], ["Ga", 0.1667, 0.6677, 0.5176], ["Ga", 0.3342, 0.0002, 0.5189], ["Ga", 0.1662, 0.166, 0.5186], ["Ga", 0.3338, 0.5001, 0.5184], ["Ga", 0.5001, 0.835, 0.5182], ["Ga", 0.4995, 0.3336, 0.5188], ["Ga", 0.6664, 0.666, 0.5183], ["Ga", 0.8346, 0.0007, 0.5184], ["Ga", 0.6664, 0.1665, 0.5186], ["Ga", 0.8332, 0.5005, 0.5181], ["Ga", 0.9996, 0.8335, 0.5186], ["Ga", 0.0001, 0.3336, 0.5181], ["N", 0.0, 0.5, 0.5054], ["N", 0.1667, 0.8333, 0.5054], ["N", 0.0, 0.0, 0.5054], ["N", 0.1667, 0.3333, 0.5054], ["N", 0.3333, 0.6667, 0.5054], ["N", 0.3333, 0.1667, 0.5054], ["N", 0.5, 0.5, 0.5054], ["N", 0.6667, 0.8333, 0.5054], ["N", 0.5, 0.0, 0.5054], ["N", 0.6667, 0.3333, 0.5054], ["N", 0.8333, 0.6667, 0.5054], ["N", 0.8333, 0.1667, 0.5054], ["Ga", 0.0, 0.5, 0.4655], ["Ga", 0.1667, 0.8333, 0.4655], ["Ga", 0.0, 0.0, 0.4655], ["Ga", 0.1667, 0.3333, 0.4655], ["Ga", 0.3333, 0.6667, 0.4655], ["Ga", 0.3333, 0.1667, 0.4655], ["Ga", 0.5, 0.5, 0.4655], ["Ga", 0.6667, 0.8333, 0.4655], ["Ga", 0.5, 0.0, 0.4655], ["Ga", 0.6667, 0.3333, 0.4655], ["Ga", 0.8333, 0.6667, 0.4655], ["Ga", 0.8333, 0.1667, 0.4655], ["N", 0.1667, 0.6667, 0.4525], ["N", 0.3333, 1.0, 0.4525], ["N", 0.1667, 0.1667, 0.4525], ["N", 0.3333, 0.5, 0.4525], ["N", 0.5, 0.8333, 0.4525], ["N", 0.5, 0.3333, 0.4525], ["N", 0.6667, 0.6667, 0.4525], ["N", 0.8333, 1.0, 0.4525], ["N", 0.6667, 0.1667, 0.4525], ["N", 0.8333, 0.5, 0.4525], ["N", 0.0, 0.8333, 0.4525], ["N", 1.0, 0.3333, 0.4525], ["Ga", 0.1667, 0.6667, 0.4126], ["Ga", 0.3333, 1.0, 0.4126], ["Ga", 0.1667, 0.1667, 0.4126], ["Ga", 0.3333, 0.5, 0.4126], ["Ga", 0.5, 0.8333, 0.4126], ["Ga", 0.5, 0.3333, 0.4126], ["Ga", 0.6667, 0.6667, 0.4126], ["Ga", 0.8333, 1.0, 0.4126], ["Ga", 0.6667, 0.1667, 0.4126], ["Ga", 0.8333, 0.5, 0.4126], ["Ga", 0.0, 0.8333, 0.4126], ["Ga", 1.0, 0.3333, 0.4126], ["N", 0.0, 0.5, 0.3996], ["N", 0.1667, 0.8333, 0.3996], ["N", 0.0, 0.0, 0.3996], ["N", 0.1667, 0.3333, 0.3996], ["N", 0.3333, 0.6667, 0.3996], ["N", 0.3333, 0.1667, 0.3996], ["N", 0.5, 0.5, 0.3996], ["N", 0.6667, 0.8333, 0.3996], ["N", 0.5, 0.0, 0.3996], ["N", 0.6667, 0.3333, 0.3996], ["N", 0.8333, 0.6667, 0.3996], ["N", 0.8333, 0.1667, 0.3996], ["Ga", 0.0, 0.5, 0.3597], ["Ga", 0.1667, 0.8333, 0.3597], ["Ga", 0.0, 0.0, 0.3597], ["Ga", 0.1667, 0.3333, 0.3597], ["Ga", 0.3333, 0.6667, 0.3597], ["Ga", 0.3333, 0.1667, 0.3597], ["Ga", 0.5, 0.5, 0.3597], ["Ga", 0.6667, 0.8333, 0.3597], ["Ga", 0.5, 0.0, 0.3597], ["Ga", 0.6667, 0.3333, 0.3597], ["Ga", 0.8333, 0.6667, 0.3597], ["Ga", 0.8333, 0.1667, 0.3597], ["N", 0.1667, 0.6667, 0.3467], ["N", 0.3333, 1.0, 0.3467], ["N", 0.1667, 0.1667, 0.3467], ["N", 0.3333, 0.5, 0.3467], ["N", 0.5, 0.8333, 0.3467], ["N", 0.5, 0.3333, 0.3467], ["N", 0.6667, 0.6667, 0.3467], ["N", 0.8333, 1.0, 0.3467], ["N", 0.6667, 0.1667, 0.3467], ["N", 0.8333, 0.5, 0.3467], ["N", 0.0, 0.8333, 0.3467], ["N", 1.0, 0.3333, 0.3467], ["H", 0.3333, 1.0, 0.3259], ["H", 0.1667, 0.1667, 0.3259], ["H", 0.3333, 0.5, 0.3259], ["H", 0.5, 0.8333, 0.3259], ["H", 0.6667, 0.6667, 0.3259], ["H", 0.6667, 0.1667, 0.3259], ["H", 0.8333, 0.5, 0.3259], ["H", 0.0, 0.8333, 0.3259], ["H", 1.0, 0.3333, 0.3259], ["Ga", 0.0017, 0.4962, 0.9993], ["Ga", 0.1678, 0.8291, 0.0002], ["Ga", 0.0046, 0.0011, 0.0015], ["Ga", 0.1724, 0.3325, 0.9971], ["Ga", 0.3418, 0.6702, 0.0012], ["Ga", 0.3367, 0.168, 0.9999], ["Ga", 0.5015, 0.5031, 0.0024], ["Ga", 0.6718, 0.8363, 0.9962], ["Ga", 0.5064, 0.0013, 0.9992], ["Ga", 0.6685, 0.3383, 0.9971], ["Ga", 0.8377, 0.6691, 0.0], ["Ga", 0.8364, 0.1687, 0.008], ["N", 0.1686, 0.6638, 0.0128], ["N", 0.3368, 0.9987, 0.0119], ["N", 0.1709, 0.167, 0.0134], ["N", 0.3328, 0.5002, 0.014], ["N", 0.5087, 0.8382, 0.0129], ["N", 0.502, 0.3336, 0.0133], ["N", 0.6726, 0.6723, 0.0129], ["N", 0.8356, 0.0003, 0.0133], ["N", 0.6688, 0.1702, 0.0128], ["N", 0.8373, 0.5012, 0.0125], ["N", 0.0041, 0.8335, 0.0134], ["N", 0.0054, 0.334, 0.0133], ["Ga", 0.167, 0.6662, 0.0527], ["Ga", 0.3336, 1.0, 0.0524], ["Ga", 0.1679, 0.1677, 0.0528], ["Ga", 0.3328, 0.4996, 0.053], ["Ga", 0.5018, 0.8341, 0.0525], ["Ga", 0.5003, 0.3331, 0.0528], ["Ga", 0.6678, 0.668, 0.0526], ["Ga", 0.8328, 0.9973, 0.0536], ["Ga", 0.6646, 0.1674, 0.0534], ["Ga", 0.8336, 0.4999, 0.0522], ["Ga", 0.0005, 0.8327, 0.0531], ["Ga", 0.0035, 0.336, 0.0535], ["N", 0.0, 0.5, 0.0659], ["N", 0.1667, 0.8333, 0.0659], ["N", 0.0, 0.0, 0.0659], ["N", 0.1667, 0.3333, 0.0659], ["N", 0.3333, 0.6667, 0.0659], ["N", 0.3333, 0.1667, 0.0659], ["N", 0.5, 0.5, 0.0659], ["N", 0.6667, 0.8333, 0.0659], ["N", 0.5, 0.0, 0.0659], ["N", 0.6667, 0.3333, 0.0659], ["N", 0.8333, 0.6667, 0.0659], ["N", 0.8333, 0.1667, 0.0659], ["Ga", 0.0, 0.5, 0.1058], ["Ga", 0.1667, 0.8333, 0.1058], ["Ga", 0.0, 0.0, 0.1058], ["Ga", 0.1667, 0.3333, 0.1058], ["Ga", 0.3333, 0.6667, 0.1058], ["Ga", 0.3333, 0.1667, 0.1058], ["Ga", 0.5, 0.5, 0.1058], ["Ga", 0.6667, 0.8333, 0.1058], ["Ga", 0.5, 0.0, 0.1058], ["Ga", 0.6667, 0.3333, 0.1058], ["Ga", 0.8333, 0.6667, 0.1058], ["Ga", 0.8333, 0.1667, 0.1058], ["N", 0.1667, 0.6667, 0.1188], ["N", 0.3333, 1.0, 0.1188], ["N", 0.1667, 0.1667, 0.1188], ["N", 0.3333, 0.5, 0.1188], ["N", 0.5, 0.8333, 0.1188], ["N", 0.5, 0.3333, 0.1188], ["N", 0.6667, 0.6667, 0.1188], ["N", 0.8333, 1.0, 0.1188], ["N", 0.6667, 0.1667, 0.1188], ["N", 0.8333, 0.5, 0.1188], ["N", 0.0, 0.8333, 0.1188], ["N", 1.0, 0.3333, 0.1188], ["Ga", 0.1667, 0.6667, 0.1586], ["Ga", 0.3333, 1.0, 0.1586], ["Ga", 0.1667, 0.1667, 0.1586], ["Ga", 0.3333, 0.5, 0.1586], ["Ga", 0.5, 0.8333, 0.1586], ["Ga", 0.5, 0.3333, 0.1586], ["Ga", 0.6667, 0.6667, 0.1586], ["Ga", 0.8333, 1.0, 0.1586], ["Ga", 0.6667, 0.1667, 0.1586], ["Ga", 0.8333, 0.5, 0.1586], ["Ga", 0.0, 0.8333, 0.1586], ["Ga", 1.0, 0.3333, 0.1586], ["N", 0.0, 0.5, 0.1717], ["N", 0.1667, 0.8333, 0.1717], ["N", 0.0, 0.0, 0.1717], ["N", 0.1667, 0.3333, 0.1717], ["N", 0.3333, 0.6667, 0.1717], ["N", 0.3333, 0.1667, 0.1717], ["N", 0.5, 0.5, 0.1717], ["N", 0.6667, 0.8333, 0.1717], ["N", 0.5, 0.0, 0.1717], ["N", 0.6667, 0.3333, 0.1717], ["N", 0.8333, 0.6667, 0.1717], ["N", 0.8333, 0.1667, 0.1717], ["Ga", 0.0, 0.5, 0.2115], ["Ga", 0.1667, 0.8333, 0.2115], ["Ga", 0.0, 0.0, 0.2115], ["Ga", 0.1667, 0.3333, 0.2115], ["Ga", 0.3333, 0.6667, 0.2115], ["Ga", 0.3333, 0.1667, 0.2115], ["Ga", 0.5, 0.5, 0.2115], ["Ga", 0.6667, 0.8333, 0.2115], ["Ga", 0.5, 0.0, 0.2115], ["Ga", 0.6667, 0.3333, 0.2115], ["Ga", 0.8333, 0.6667, 0.2115], ["Ga", 0.8333, 0.1667, 0.2115], ["N", 0.1667, 0.6667, 0.2246], ["N", 0.3333, 1.0, 0.2246], ["N", 0.1667, 0.1667, 0.2246], ["N", 0.3333, 0.5, 0.2246], ["N", 0.5, 0.8333, 0.2246], ["N", 0.5, 0.3333, 0.2246], ["N", 0.6667, 0.6667, 0.2246], ["N", 0.8333, 1.0, 0.2246], ["N", 0.6667, 0.1667, 0.2246], ["N", 0.8333, 0.5, 0.2246], ["N", 0.0, 0.8333, 0.2246], ["N", 1.0, 0.3333, 0.2246], ["H", 0.3333, 1.0, 0.2453], ["H", 0.1667, 0.1667, 0.2453], ["H", 0.3333, 0.5, 0.2453], ["H", 0.5, 0.8333, 0.2453], ["H", 0.6667, 0.6667, 0.2453], ["H", 0.6667, 0.1667, 0.2453], ["H", 0.8333, 0.5, 0.2453], ["H", 0.0, 0.8333, 0.2453], ["H", 1.0, 0.3333, 0.2453], ["O", 0.598, 0.0882, 0.6873], ["O", 0.8051, 0.8138, 0.6581], ["Mg", 0.9281, 0.207, 0.7324], ["Mg", 0.5686, 0.4959, 0.836], ["Mg", 0.6094, 0.4669, 0.721], ["O", 0.0036, 0.4875, 0.961], ["Mg", 0.3403, 0.9572, 0.7834], ["Mg", 0.7484, 0.337, 0.7452], ["N", 0.4995, 0.446, 0.9102], ["N", 0.9915, 0.6433, 0.7585], ["N", 0.8934, 0.9254, 0.8609], ["Mg", 0.5411, 0.9707, 0.8291], ["O", 0.3543, 0.6846, 0.9636], ["O", 0.1595, 0.8358, 0.6086], ["N", 0.1775, 0.3259, 0.9598], ["O", 0.4688, 0.2739, 0.6604], ["O", 0.6998, 0.3634, 0.7073], ["Mg", 0.1751, 0.7912, 0.7391], ["Mg", 0.6472, 0.9995, 0.7191], ["Mg", 0.191, 0.0766, 0.729], ["Mg", 0.3591, 0.0961, 0.8326], ["O", 0.3778, 0.2475, 0.7151], ["Mg", 0.3225, 0.2823, 0.6791], ["O", 0.7234, 0.1426, 0.7464], ["O", 0.9425, 0.3736, 0.8618], ["Mg", 0.8065, 0.6385, 0.7597], ["N", 0.9988, 0.9926, 0.6115], ["Mg", 0.6704, 0.4272, 0.8956], ["Mg", 0.7621, 0.3464, 0.8396], ["Mg", 0.8474, 0.509, 0.9469], ["Mg", 0.4957, 0.8292, 0.6214], ["O", 0.8468, 0.1745, 0.6091], ["Mg", 0.3373, 0.508, 0.9461], ["N", 0.323, 0.468, 0.8584], ["Mg", 0.7051, 0.1353, 0.7874], ["O", 0.9674, 0.3497, 0.6999], ["N", 0.1775, 0.9152, 0.8154], ["N", 0.0505, 0.9026, 0.7011], ["O", 0.1244, 0.1878, 0.6638], ["N", 0.1014, 0.1954, 0.7448], ["O", 0.3543, 0.9367, 0.912], ["Mg", 0.4915, 0.3506, 0.9473], ["Mg", 0.1618, 0.4902, 0.8748], ["Mg", 0.3356, 0.9957, 0.6248], ["Mg", 0.8782, 0.721, 0.6843], ["Mg", 0.1332, 0.367, 0.7732], ["O", 0.338, 0.1607, 0.9612], ["Mg", 0.1556, 0.8107, 0.6821], ["Mg", 0.0061, 0.3411, 0.8244], ["O", 0.864, 0.5562, 0.9091], ["Mg", 0.1585, 0.1679, 0.6241], ["O", 0.3024, 0.8597, 0.6553], ["O", 0.4962, 0.7376, 0.6567], ["Mg", 0.827, 0.21, 0.8873], ["Mg", 0.3201, 0.514, 0.6244], ["O", 0.3902, 0.7716, 0.8221], ["N", 0.6669, 0.3468, 0.9595], ["O", 0.5756, 0.6372, 0.8084], ["Mg", 0.5142, 0.2109, 0.6938], ["Mg", 0.4521, 0.6512, 0.8371], ["O", 0.151, 0.6719, 0.8685], ["Mg", 0.6564, 0.783, 0.6879], ["Mg", 0.1748, 0.6847, 0.6269], ["O", 0.6615, 0.832, 0.6068], ["Mg", 0.0531, 0.832, 0.7819], ["Mg", 0.3686, 0.6919, 0.7354], ["O", 0.0013, 0.9941, 0.9642], ["N", 0.5162, 0.1097, 0.8037], ["Mg", 0.0154, 0.8435, 0.945], ["Mg", 0.691, 0.196, 0.6243], ["O", 0.1677, 0.3388, 0.6088], ["O", 0.6072, 0.692, 0.8635], ["O", 0.0107, 0.5204, 0.6071], ["O", 0.4271, 0.3398, 0.812], ["O", 0.3945, 0.9757, 0.8584], ["Mg", 0.2919, 0.3665, 0.7314], ["N", 0.6839, 0.8464, 0.9575], ["Mg", 0.1179, 0.344, 0.6803], ["Mg", 0.3424, 0.3259, 0.8836], ["Mg", 0.4835, 0.4948, 0.7803], ["N", 0.1863, 0.6673, 0.7052], ["Mg", 0.329, 0.9873, 0.9478], ["Mg", 0.0159, 0.0699, 0.7787], ["Mg", 0.6954, 0.884, 0.8781], ["Mg", 0.711, 0.8177, 0.7936], ["Mg", 0.6694, 0.6603, 0.9486], ["Mg", 0.1636, 0.1484, 0.9462], ["O", 0.5201, 0.8245, 0.9012], ["O", 0.1645, 0.8165, 0.9616], ["Mg", 0.8584, 0.0141, 0.944], ["Mg", 0.2478, 0.2947, 0.8323], ["Mg", 0.1769, 0.6474, 0.9477], ["N", 0.2273, 0.5534, 0.9147], ["N", 0.2357, 0.1432, 0.8628], ["Mg", 0.9834, 0.8154, 0.6259], ["Mg", 0.4973, 0.3299, 0.6233], ["O", 0.6715, 0.3495, 0.6086], ["Mg", 0.848, 0.0481, 0.8346], ["O", 0.8473, 0.6779, 0.9615], ["Mg", 0.2412, 0.8018, 0.8385], ["N", 0.8775, 0.8521, 0.7707], ["O", 0.1651, 0.5021, 0.6524], ["O", 0.3272, 0.1653, 0.6096], ["N", 0.519, 0.0171, 0.6125], ["O", 0.7282, 0.6736, 0.7118], ["N", 0.045, 0.1798, 0.8149], ["Mg", 0.7939, 0.7139, 0.8597], ["Mg", 0.306, 0.656, 0.789], ["O", 0.8328, 0.3215, 0.806], ["Mg", 0.3231, 0.6221, 0.681], ["N", 0.3371, 0.5219, 0.7595], ["O", 0.9641, 0.3705, 0.7555], ["Mg", 0.6685, 0.6857, 0.6274], ["Mg", 0.0303, 0.0636, 0.8896], ["O", 0.5128, 0.0088, 0.9606], ["Mg", 0.5363, 0.2849, 0.7891], ["O", 0.8186, 0.9911, 0.7058], ["Mg", 0.0172, 0.5179, 0.6739], ["Mg", 0.0408, 0.5207, 0.7303], ["Mg", 0.8856, 0.8826, 0.7293], ["N", 0.9365, 0.1599, 0.9138], ["O", 0.8164, 0.6548, 0.6097], ["O", 0.9827, 0.6646, 0.6573], ["Mg", 0.2607, 0.0071, 0.888], ["O", 0.6566, 0.215, 0.9012], ["Mg", 0.6408, 0.1828, 0.9403], ["O", 0.5095, 0.8075, 0.7081], ["Mg", 0.0736, 0.9972, 0.8369], ["Mg", 0.4715, 0.899, 0.675], ["O", 0.2118, 0.9659, 0.7564], ["O", 0.1223, 0.9964, 0.9169], ["O", 0.8495, 0.3522, 0.6499], ["N", 0.7433, 0.5055, 0.8546], ["Mg", 0.0052, 0.3564, 0.6239], ["Mg", 0.0561, 0.3568, 0.9342], ["O", 0.3324, 0.7988, 0.7621], ["O", 0.4942, 0.5062, 0.6125], ["O", 0.3264, 0.6735, 0.6068], ["Mg", 0.9714, 0.006, 0.6789], ["Mg", 0.5302, 0.0196, 0.8875], ["Mg", 0.828, 0.9937, 0.6196], ["Mg", 0.5121, 0.8416, 0.9431], ["Mg", 0.4609, 0.5973, 0.8917], ["Mg", 0.9478, 0.5586, 0.8747], ["O", 0.1316, 0.4994, 0.8024], ["O", 0.501, 0.514, 0.9652], ["O", 0.6971, 0.0507, 0.861], ["O", 0.7034, 0.9779, 0.8064], ["Mg", 0.3049, 0.7523, 0.8962], ["N", 0.633, 0.441, 0.7615], ["Mg", 0.8458, 0.5045, 0.6261], ["Mg", 0.969, 0.4937, 0.7852], ["Mg", 0.7763, 0.2686, 0.6854], ["O", 0.3106, 0.4446, 0.6934]]}, "structure_after_r2scan": {"lattice_angstrom": [[9.567, 5.524, 0.0], [-9.567, 5.524, 0.0], [0.0, 0.0, 49.114]], "sites_fractional": [["Ga", 0.9996, 0.5038, 0.5698], ["Ga", 0.1632, 0.8334, 0.5704], ["Ga", 0.998, 0.9961, 0.5732], ["Ga", 0.1646, 0.3325, 0.5708], ["Ga", 0.3289, 0.6686, 0.5692], ["Ga", 0.3274, 0.1632, 0.5712], ["Ga", 0.4961, 0.5012, 0.5725], ["Ga", 0.6633, 0.8337, 0.5689], ["Ga", 0.5019, 0.0046, 0.5745], ["Ga", 0.6652, 0.3352, 0.5706], ["Ga", 0.8285, 0.6646, 0.571], ["Ga", 0.8334, 0.1657, 0.5711], ["N", 0.1642, 0.6684, 0.5569], ["N", 0.3332, 0.0004, 0.5586], ["N", 0.1634, 0.1658, 0.5582], ["N", 0.3317, 0.5005, 0.5585], ["N", 0.4972, 0.8361, 0.5579], ["N", 0.496, 0.3342, 0.5592], ["N", 0.6619, 0.664, 0.5583], ["N", 0.8327, 0.0001, 0.558], ["N", 0.6677, 0.1692, 0.5586], ["N", 0.8308, 0.5005, 0.5577], ["N", 0.9951, 0.83, 0.5579], ["N", 0.9989, 0.3344, 0.5583], ["Ga", 0.1663, 0.6674, 0.5177], ["Ga", 0.3341, 0.0001, 0.5189], ["Ga", 0.1659, 0.166, 0.5187], ["Ga", 0.3335, 0.4998, 0.5185], ["Ga", 0.4996, 0.8348, 0.5184], ["Ga", 0.4991, 0.3335, 0.5189], ["Ga", 0.666, 0.6658, 0.5184], ["Ga", 0.8343, 0.0006, 0.5185], ["Ga", 0.6664, 0.1663, 0.5189], ["Ga", 0.833, 0.5003, 0.5182], ["Ga", 0.9994, 0.8332, 0.5185], ["Ga", 0.9997, 0.3332, 0.5185], ["N", 0.0, 0.5, 0.5054], ["N", 0.1667, 0.8333, 0.5054], ["N", 0.0, 0.0, 0.5054], ["N", 0.1667, 0.3333, 0.5054], ["N", 0.3333, 0.6667, 0.5054], ["N", 0.3333, 0.1667, 0.5054], ["N", 0.5, 0.5, 0.5054], ["N", 0.6667, 0.8333, 0.5054], ["N", 0.5, 0.0, 0.5054], ["N", 0.6667, 0.3333, 0.5054], ["N", 0.8333, 0.6667, 0.5054], ["N", 0.8333, 0.1667, 0.5054], ["Ga", 0.0, 0.5, 0.4655], ["Ga", 0.1667, 0.8333, 0.4655], ["Ga", 0.0, 0.0, 0.4655], ["Ga", 0.1667, 0.3333, 0.4655], ["Ga", 0.3333, 0.6667, 0.4655], ["Ga", 0.3333, 0.1667, 0.4655], ["Ga", 0.5, 0.5, 0.4655], ["Ga", 0.6667, 0.8333, 0.4655], ["Ga", 0.5, 0.0, 0.4655], ["Ga", 0.6667, 0.3333, 0.4655], ["Ga", 0.8333, 0.6667, 0.4655], ["Ga", 0.8333, 0.1667, 0.4655], ["N", 0.1667, 0.6667, 0.4525], ["N", 0.3333, 1.0, 0.4525], ["N", 0.1667, 0.1667, 0.4525], ["N", 0.3333, 0.5, 0.4525], ["N", 0.5, 0.8333, 0.4525], ["N", 0.5, 0.3333, 0.4525], ["N", 0.6667, 0.6667, 0.4525], ["N", 0.8333, 1.0, 0.4525], ["N", 0.6667, 0.1667, 0.4525], ["N", 0.8333, 0.5, 0.4525], ["N", 0.0, 0.8333, 0.4525], ["N", 1.0, 0.3333, 0.4525], ["Ga", 0.1667, 0.6667, 0.4126], ["Ga", 0.3333, 1.0, 0.4126], ["Ga", 0.1667, 0.1667, 0.4126], ["Ga", 0.3333, 0.5, 0.4126], ["Ga", 0.5, 0.8333, 0.4126], ["Ga", 0.5, 0.3333, 0.4126], ["Ga", 0.6667, 0.6667, 0.4126], ["Ga", 0.8333, 1.0, 0.4126], ["Ga", 0.6667, 0.1667, 0.4126], ["Ga", 0.8333, 0.5, 0.4126], ["Ga", 0.0, 0.8333, 0.4126], ["Ga", 1.0, 0.3333, 0.4126], ["N", 0.0, 0.5, 0.3996], ["N", 0.1667, 0.8333, 0.3996], ["N", 0.0, 0.0, 0.3996], ["N", 0.1667, 0.3333, 0.3996], ["N", 0.3333, 0.6667, 0.3996], ["N", 0.3333, 0.1667, 0.3996], ["N", 0.5, 0.5, 0.3996], ["N", 0.6667, 0.8333, 0.3996], ["N", 0.5, 0.0, 0.3996], ["N", 0.6667, 0.3333, 0.3996], ["N", 0.8333, 0.6667, 0.3996], ["N", 0.8333, 0.1667, 0.3996], ["Ga", 0.0, 0.5, 0.3597], ["Ga", 0.1667, 0.8333, 0.3597], ["Ga", 0.0, 0.0, 0.3597], ["Ga", 0.1667, 0.3333, 0.3597], ["Ga", 0.3333, 0.6667, 0.3597], ["Ga", 0.3333, 0.1667, 0.3597], ["Ga", 0.5, 0.5, 0.3597], ["Ga", 0.6667, 0.8333, 0.3597], ["Ga", 0.5, 0.0, 0.3597], ["Ga", 0.6667, 0.3333, 0.3597], ["Ga", 0.8333, 0.6667, 0.3597], ["Ga", 0.8333, 0.1667, 0.3597], ["N", 0.1667, 0.6667, 0.3467], ["N", 0.3333, 1.0, 0.3467], ["N", 0.1667, 0.1667, 0.3467], ["N", 0.3333, 0.5, 0.3467], ["N", 0.5, 0.8333, 0.3467], ["N", 0.5, 0.3333, 0.3467], ["N", 0.6667, 0.6667, 0.3467], ["N", 0.8333, 1.0, 0.3467], ["N", 0.6667, 0.1667, 0.3467], ["N", 0.8333, 0.5, 0.3467], ["N", 0.0, 0.8333, 0.3467], ["N", 1.0, 0.3333, 0.3467], ["H", 0.3333, 1.0, 0.3259], ["H", 0.1667, 0.1667, 0.3259], ["H", 0.3333, 0.5, 0.3259], ["H", 0.5, 0.8333, 0.3259], ["H", 0.6667, 0.6667, 0.3259], ["H", 0.6667, 0.1667, 0.3259], ["H", 0.8333, 0.5, 0.3259], ["H", 0.0, 0.8333, 0.3259], ["H", 1.0, 0.3333, 0.3259], ["Ga", 0.0007, 0.4951, 0.999], ["Ga", 0.1662, 0.8271, 0.0004], ["Ga", 0.003, 0.9996, 0.0016], ["Ga", 0.1704, 0.33, 0.9973], ["Ga", 0.3395, 0.6682, 0.001], ["Ga", 0.3347, 0.1656, 0.9998], ["Ga", 0.4995, 0.501, 0.0021], ["Ga", 0.6696, 0.8344, 0.9963], ["Ga", 0.5044, 0.9993, 0.9992], ["Ga", 0.6669, 0.3364, 0.9971], ["Ga", 0.8365, 0.6671, 0.0001], ["Ga", 0.8354, 0.1676, 0.0077], ["N", 0.1673, 0.6623, 0.0129], ["N", 0.3354, 0.997, 0.0121], ["N", 0.1696, 0.165, 0.0136], ["N", 0.3321, 0.4991, 0.0139], ["N", 0.5065, 0.8363, 0.0129], ["N", 0.5002, 0.332, 0.0131], ["N", 0.671, 0.6698, 0.0128], ["N", 0.8342, 0.9989, 0.0133], ["N", 0.6672, 0.1682, 0.0128], ["N", 0.8363, 0.4997, 0.0125], ["N", 0.0026, 0.8318, 0.0135], ["N", 0.0042, 0.3331, 0.0133], ["Ga", 0.1667, 0.6659, 0.0526], ["Ga", 0.3335, 0.9998, 0.0523], ["Ga", 0.1678, 0.1675, 0.0527], ["Ga", 0.3327, 0.4996, 0.0529], ["Ga", 0.5015, 0.8339, 0.0524], ["Ga", 0.5, 0.333, 0.0526], ["Ga", 0.6675, 0.6677, 0.0524], ["Ga", 0.8327, 0.9973, 0.0534], ["Ga", 0.6644, 0.1672, 0.0532], ["Ga", 0.8335, 0.4999, 0.0521], ["Ga", 0.0002, 0.8325, 0.053], ["Ga", 0.0033, 0.3359, 0.0533], ["N", 0.0, 0.5, 0.0659], ["N", 0.1667, 0.8333, 0.0659], ["N", 0.0, 0.0, 0.0659], ["N", 0.1667, 0.3333, 0.0659], ["N", 0.3333, 0.6667, 0.0659], ["N", 0.3333, 0.1667, 0.0659], ["N", 0.5, 0.5, 0.0659], ["N", 0.6667, 0.8333, 0.0659], ["N", 0.5, 0.0, 0.0659], ["N", 0.6667, 0.3333, 0.0659], ["N", 0.8333, 0.6667, 0.0659], ["N", 0.8333, 0.1667, 0.0659], ["Ga", 0.0, 0.5, 0.1058], ["Ga", 0.1667, 0.8333, 0.1058], ["Ga", 0.0, 0.0, 0.1058], ["Ga", 0.1667, 0.3333, 0.1058], ["Ga", 0.3333, 0.6667, 0.1058], ["Ga", 0.3333, 0.1667, 0.1058], ["Ga", 0.5, 0.5, 0.1058], ["Ga", 0.6667, 0.8333, 0.1058], ["Ga", 0.5, 0.0, 0.1058], ["Ga", 0.6667, 0.3333, 0.1058], ["Ga", 0.8333, 0.6667, 0.1058], ["Ga", 0.8333, 0.1667, 0.1058], ["N", 0.1667, 0.6667, 0.1188], ["N", 0.3333, 1.0, 0.1188], ["N", 0.1667, 0.1667, 0.1188], ["N", 0.3333, 0.5, 0.1188], ["N", 0.5, 0.8333, 0.1188], ["N", 0.5, 0.3333, 0.1188], ["N", 0.6667, 0.6667, 0.1188], ["N", 0.8333, 1.0, 0.1188], ["N", 0.6667, 0.1667, 0.1188], ["N", 0.8333, 0.5, 0.1188], ["N", 0.0, 0.8333, 0.1188], ["N", 1.0, 0.3333, 0.1188], ["Ga", 0.1667, 0.6667, 0.1586], ["Ga", 0.3333, 1.0, 0.1586], ["Ga", 0.1667, 0.1667, 0.1586], ["Ga", 0.3333, 0.5, 0.1586], ["Ga", 0.5, 0.8333, 0.1586], ["Ga", 0.5, 0.3333, 0.1586], ["Ga", 0.6667, 0.6667, 0.1586], ["Ga", 0.8333, 1.0, 0.1586], ["Ga", 0.6667, 0.1667, 0.1586], ["Ga", 0.8333, 0.5, 0.1586], ["Ga", 0.0, 0.8333, 0.1586], ["Ga", 1.0, 0.3333, 0.1586], ["N", 0.0, 0.5, 0.1717], ["N", 0.1667, 0.8333, 0.1717], ["N", 0.0, 0.0, 0.1717], ["N", 0.1667, 0.3333, 0.1717], ["N", 0.3333, 0.6667, 0.1717], ["N", 0.3333, 0.1667, 0.1717], ["N", 0.5, 0.5, 0.1717], ["N", 0.6667, 0.8333, 0.1717], ["N", 0.5, 0.0, 0.1717], ["N", 0.6667, 0.3333, 0.1717], ["N", 0.8333, 0.6667, 0.1717], ["N", 0.8333, 0.1667, 0.1717], ["Ga", 0.0, 0.5, 0.2115], ["Ga", 0.1667, 0.8333, 0.2115], ["Ga", 0.0, 0.0, 0.2115], ["Ga", 0.1667, 0.3333, 0.2115], ["Ga", 0.3333, 0.6667, 0.2115], ["Ga", 0.3333, 0.1667, 0.2115], ["Ga", 0.5, 0.5, 0.2115], ["Ga", 0.6667, 0.8333, 0.2115], ["Ga", 0.5, 0.0, 0.2115], ["Ga", 0.6667, 0.3333, 0.2115], ["Ga", 0.8333, 0.6667, 0.2115], ["Ga", 0.8333, 0.1667, 0.2115], ["N", 0.1667, 0.6667, 0.2246], ["N", 0.3333, 1.0, 0.2246], ["N", 0.1667, 0.1667, 0.2246], ["N", 0.3333, 0.5, 0.2246], ["N", 0.5, 0.8333, 0.2246], ["N", 0.5, 0.3333, 0.2246], ["N", 0.6667, 0.6667, 0.2246], ["N", 0.8333, 1.0, 0.2246], ["N", 0.6667, 0.1667, 0.2246], ["N", 0.8333, 0.5, 0.2246], ["N", 0.0, 0.8333, 0.2246], ["N", 1.0, 0.3333, 0.2246], ["H", 0.3333, 1.0, 0.2453], ["H", 0.1667, 0.1667, 0.2453], ["H", 0.3333, 0.5, 0.2453], ["H", 0.5, 0.8333, 0.2453], ["H", 0.6667, 0.6667, 0.2453], ["H", 0.6667, 0.1667, 0.2453], ["H", 0.8333, 0.5, 0.2453], ["H", 0.0, 0.8333, 0.2453], ["H", 1.0, 0.3333, 0.2453], ["O", 0.5821, 0.0765, 0.6877], ["O", 0.7922, 0.8203, 0.6565], ["Mg", 0.9102, 0.1877, 0.7326], ["Mg", 0.5528, 0.4762, 0.8364], ["Mg", 0.6123, 0.469, 0.7216], ["O", 0.0018, 0.4866, 0.9609], ["Mg", 0.3289, 0.9401, 0.7836], ["Mg", 0.7303, 0.3195, 0.7456], ["N", 0.4859, 0.4249, 0.9096], ["N", 0.9792, 0.6258, 0.7603], ["N", 0.8798, 0.9052, 0.862], ["Mg", 0.527, 0.9517, 0.8296], ["O", 0.3494, 0.6795, 0.9636], ["O", 0.1563, 0.8296, 0.608], ["N", 0.1736, 0.3211, 0.9601], ["O", 0.4546, 0.2645, 0.6605], ["O", 0.6851, 0.3514, 0.7077], ["Mg", 0.164, 0.7695, 0.7404], ["Mg", 0.6284, 0.9856, 0.7195], ["Mg", 0.1689, 0.0537, 0.7292], ["Mg", 0.3453, 0.075, 0.8332], ["O", 0.3509, 0.2203, 0.7146], ["Mg", 0.3054, 0.2683, 0.6792], ["O", 0.7038, 0.1259, 0.7471], ["O", 0.9317, 0.3569, 0.862], ["Mg", 0.7944, 0.6152, 0.7666], ["N", 0.9945, 0.9863, 0.6109], ["Mg", 0.659, 0.4109, 0.8952], ["Mg", 0.7466, 0.3258, 0.8394], ["Mg", 0.8434, 0.5041, 0.9464], ["Mg", 0.4905, 0.8251, 0.6212], ["O", 0.8417, 0.1661, 0.6098], ["Mg", 0.3323, 0.5024, 0.9463], ["N", 0.3096, 0.4477, 0.8583], ["Mg", 0.6898, 0.1174, 0.788], ["O", 0.9511, 0.336, 0.7001], ["N", 0.1657, 0.8984, 0.8155], ["N", 0.028, 0.8877, 0.7012], ["O", 0.107, 0.1779, 0.6636], ["N", 0.0839, 0.1768, 0.7452], ["O", 0.3425, 0.9189, 0.9127], ["Mg", 0.4868, 0.3441, 0.9471], ["Mg", 0.1507, 0.4742, 0.8747], ["Mg", 0.3277, 0.9917, 0.6253], ["Mg", 0.8618, 0.7173, 0.6818], ["Mg", 0.1204, 0.3496, 0.7722], ["O", 0.3333, 0.1551, 0.9614], ["Mg", 0.1379, 0.8008, 0.6833], ["Mg", 0.9932, 0.3184, 0.8248], ["O", 0.8526, 0.5447, 0.9085], ["Mg", 0.1503, 0.1625, 0.624], ["O", 0.2841, 0.8554, 0.6561], ["O", 0.4775, 0.7274, 0.6564], ["Mg", 0.8179, 0.1946, 0.8873], ["Mg", 0.3163, 0.5125, 0.6256], ["O", 0.3764, 0.7522, 0.8225], ["N", 0.6634, 0.3424, 0.9595], ["O", 0.5613, 0.6183, 0.8084], ["Mg", 0.4978, 0.2002, 0.6943], ["Mg", 0.4378, 0.6313, 0.8371], ["O", 0.1386, 0.6543, 0.8685], ["Mg", 0.6386, 0.7763, 0.6866], ["Mg", 0.168, 0.6788, 0.6273], ["O", 0.656, 0.8286, 0.6066], ["Mg", 0.0432, 0.8198, 0.7819], ["Mg", 0.3581, 0.6734, 0.7362], ["O", 0.9979, 0.9907, 0.9644], ["N", 0.5028, 0.0929, 0.8047], ["Mg", 0.0124, 0.8401, 0.9455], ["Mg", 0.6851, 0.1902, 0.6242], ["O", 0.1647, 0.337, 0.6091], ["O", 0.592, 0.6716, 0.8637], ["O", 0.0036, 0.5141, 0.6072], ["O", 0.4116, 0.3228, 0.8118], ["O", 0.3799, 0.9525, 0.8592], ["Mg", 0.2777, 0.3456, 0.7313], ["N", 0.68, 0.8438, 0.9578], ["Mg", 0.1035, 0.3349, 0.6807], ["Mg", 0.3297, 0.3054, 0.8833], ["Mg", 0.468, 0.4754, 0.7806], ["N", 0.1662, 0.6518, 0.7053], ["Mg", 0.3246, 0.9823, 0.9477], ["Mg", 0.9951, 0.052, 0.7792], ["Mg", 0.681, 0.8637, 0.8782], ["Mg", 0.6931, 0.7994, 0.7937], ["Mg", 0.6681, 0.6592, 0.9492], ["Mg", 0.1595, 0.1444, 0.9458], ["O", 0.5123, 0.813, 0.9016], ["O", 0.1611, 0.8127, 0.9621], ["Mg", 0.8545, 0.0103, 0.9444], ["Mg", 0.2331, 0.2738, 0.8322], ["Mg", 0.1747, 0.6446, 0.9467], ["N", 0.2234, 0.5439, 0.9144], ["N", 0.2238, 0.1229, 0.8629], ["Mg", 0.9828, 0.811, 0.6247], ["Mg", 0.4906, 0.3251, 0.6237], ["O", 0.6652, 0.3447, 0.6087], ["Mg", 0.833, 0.0259, 0.8353], ["O", 0.8447, 0.6739, 0.9616], ["Mg", 0.226, 0.7818, 0.8382], ["N", 0.8607, 0.8318, 0.7714], ["O", 0.1534, 0.4949, 0.6527], ["O", 0.3208, 0.1618, 0.6095], ["N", 0.5113, 0.0122, 0.6129], ["O", 0.7069, 0.6628, 0.7078], ["N", 0.028, 0.1537, 0.8164], ["Mg", 0.7794, 0.6935, 0.8605], ["Mg", 0.2931, 0.6348, 0.7894], ["O", 0.8212, 0.3012, 0.8065], ["Mg", 0.3089, 0.6109, 0.6821], ["N", 0.325, 0.503, 0.7592], ["O", 0.9499, 0.3522, 0.7554], ["Mg", 0.664, 0.6813, 0.6262], ["Mg", 0.0207, 0.0485, 0.8897], ["O", 0.5085, 0.0044, 0.9607], ["Mg", 0.5169, 0.2644, 0.7892], ["O", 0.7994, 0.9772, 0.707], ["Mg", 0.0043, 0.5102, 0.6743], ["Mg", 0.0196, 0.5027, 0.7304], ["Mg", 0.86, 0.8536, 0.7295], ["N", 0.9337, 0.1536, 0.9142], ["O", 0.8122, 0.651, 0.6093], ["O", 0.9682, 0.6565, 0.6566], ["Mg", 0.2468, 0.9858, 0.888], ["O", 0.6482, 0.2018, 0.9014], ["Mg", 0.6383, 0.1774, 0.9406], ["O", 0.4894, 0.7937, 0.7079], ["Mg", 0.0601, 0.9802, 0.8369], ["Mg", 0.4506, 0.8881, 0.6753], ["O", 0.2009, 0.9467, 0.7561], ["O", 0.1168, 0.9876, 0.9173], ["O", 0.8389, 0.3444, 0.65], ["N", 0.73, 0.4865, 0.8541], ["Mg", 0.9994, 0.351, 0.6244], ["Mg", 0.0533, 0.3517, 0.9339], ["O", 0.3219, 0.7798, 0.7629], ["O", 0.4895, 0.5031, 0.6124], ["O", 0.3202, 0.6686, 0.6069], ["Mg", 0.9565, 0.9999, 0.6806], ["Mg", 0.5213, 0.0055, 0.8878], ["Mg", 0.8238, 0.9824, 0.622], ["Mg", 0.5067, 0.8362, 0.9428], ["Mg", 0.4447, 0.5745, 0.8915], ["Mg", 0.9351, 0.5406, 0.8742], ["O", 0.1201, 0.4756, 0.8026], ["O", 0.4988, 0.5103, 0.9648], ["O", 0.6856, 0.0331, 0.8617], ["O", 0.6892, 0.9596, 0.8069], ["Mg", 0.2988, 0.7401, 0.8948], ["N", 0.6183, 0.4237, 0.7621], ["Mg", 0.8392, 0.4995, 0.6263], ["Mg", 0.9582, 0.4723, 0.7858], ["Mg", 0.7614, 0.2585, 0.6853], ["O", 0.2951, 0.431, 0.6937]]}, "definitions": "The barrier for holes is the channel's valence edge less the insulator's, and that for electrons is the insulator's conduction edge less the channel's. By our own rule, the glass's valence edge passes over one filled level for every 20 anions, which in oxides usually puts it 0.2 to 0.7 eV under the highest, and with nitrogen can put it further. Its conduction edge passes over up to as many empty levels that are spread over fewer than ten atoms.", "run_times": ["r²SCAN and HSE06 on the channel's crystal (4 atoms): 11 s on 16 vCPUs (Intel Xeon).", "melt, quench and vibrations of the glass with PET-MAD, 6 runs (140 atoms): 3,152 to 3,461 s each on 4 vCPUs (AMD EPYC).", "r²SCAN relaxation of the glass in the DFT code, 6 runs (140 atoms): 93 to 361 s each on 16 vCPUs (AMD EPYC).", "levels of the glass in the DFT code, once with HSE06 and twice with dielectric-dependent PBE0, 6 runs (140 atoms): 344 to 725 s each on 16 vCPUs (AMD EPYC, Intel Xeon).", "melt and quench of the insulator on the channel with PET-MAD, 10 runs (322 atoms): 1,513 to 9,881 s each on 16 vCPUs (AMD EPYC).", "r²SCAN relaxation of the stack in the DFT code, 10 runs (412 atoms): 320 to 718 s each on 16 vCPUs (AMD EPYC, Intel Xeon)."]}